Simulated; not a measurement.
{"formula": "Ba2Mn3Sb2O2", "space_group": "I4/mmm", "property": "pair of antisites", "of": {"defect": "Ba and Mn on each other's sites", "ends_as": "another defect, in which an exchanged atom lies far from the site that it was given", "charge": 0}, "method": {"name": "r²SCAN supercell, relaxed in a fixed cell", "program": "dft", "known_error": "It wasn't checked against measurement; in our tests larger cells changed it by up to 0.52 eV, and may change it by more where the two atoms aren't neighbours or leave their sites."}, "notes": ["Two nearby atoms of unlike elements, from among Ba, Mn and Sb, were exchanged in an antiferromagnetic supercell of 90 atoms that repeats every 9.7 Å, and all atoms were relaxed in the fixed cell.", "An element's sites are numbered in the order in which the structure lists them.", "The values leave out spin–orbit coupling.", "The remaining notes are on the crystal's structure and ground state.", "r²SCAN can give a metal moments that are too large, or that the real one lacks, and can choose the wrong order.", "r²SCAN's large moments on Mn made several metals' volumes over 5% too large in our tests."], "caution": "The crystal's structure or ground state is in some doubt; see the notes after the results.", "values": {"energy_to_exchange_two_nearby_atoms_eV": 2.03}, "structure": {"cell": {"a": 4.337, "c": 20.983}, "sites": [["Ba", "4e", 0, 0, 0.4176], ["Mn", "2a", 0, 0, 0], ["Mn", "4d", 0, 0.5, 0.25], ["Sb", "4e", 0, 0, 0.1706], ["O", "4c", 0, 0.5, 0]], "relaxed_in": "r²SCAN", "starting_structure": "a calculated one from the Materials Project"}, "ground_state": {"method": "r²SCAN", "program": "dft", "energy_above_hull_meV_per_atom": 9, "magnetic_order": "antiferromagnetic"}, "notes_on_the_results": {"notes": ["The cheapest pair that stays exchanged is Ba–Mn1 (3.52 Å), whose exchange takes 2.03 eV.", "The exchanged Mn ends 1.3 Å from the site that it was given, so the energy is that of what the swap turns into, and not of a plain pair of antisites. The distances that shorten by 0.4 Å or more, to under 3.6 Å, are 2 Mn–O from 2.77 to 1.97 Å, 1 Mn–Mn from 3.52 to 2.68 Å, 1 Ba–Mn from 4.35 to 3.52 Å and 1 Mn–Sb from 3.58 to 2.78 Å. One Mn atom moves by 1.3 Å.", "The exchanged atoms' moments: Mn +3.7 μB, against −4.1 on its own site. Each is counted in a sphere whose size follows the atom's shortest bond, so part of a change can come from that. It has a net moment of 9.96 μB.", "A learned potential (PET-OMat) finds the crystal itself ready to distort, which may be its own error, so DFT started from the undistorted crystal. Other minima weren't looked for, and one may be lower. Also relaxed: Mn2–Sb (2.73 Å), 2.43 eV higher; Mn1–Sb (3.58 Å), 2.55 eV higher; Ba–Mn2 (4.12 Å), 3.67 eV higher; Ba–Mn2 (4.14 Å), 3.67 eV higher; Ba–Sb (5.18 Å), 5.92 eV higher. Part of that comparison is only on the relaxation's coarser k-points. Ba–Sb (3.58 Å) doesn't count, since on relaxing one of the two atoms goes back to its own site.", "The remaining notes are on the crystal's structure and ground state.", "In its magnetic order, a distortion shifts atoms by up to 0.01 Å, which is averaged out in the structure that is given.", "The ground state's bands, in r²SCAN, touch or overlap only slightly, and that functional can close a real gap."]}, "run_times": {"this_property": ["The learned potential PET-OMat, relaxations of a supercell with an antisite pair, 2 runs (90 atoms): 26 s (1 defect position) and 58 s (6 defect positions) on 16 vCPUs (Intel Xeon).", "r²SCAN relaxation in a fixed cell, 11 runs (90 atoms, 9 k-points, spin-polarised): from 3.4 min (5 steps) to 17 min (30 steps) on 16 vCPUs (AMD EPYC), summing to 78 min.", "r²SCAN single point, 7 runs (spin-polarised): from 21 s (18 atoms, 45 k-points) to 3.1 min (90 atoms, 9 k-points) on 16 vCPUs (AMD EPYC), summing to 14 min.", "r²SCAN single point, 2 runs (90 atoms, 90 k-points, spin-polarised): 8.6 to 9.4 min each on 32 vCPUs (Intel Xeon).", "Together these used 35 vCPU-hours.", "Its runs, timed or not, include those on the perfect crystal."]}}